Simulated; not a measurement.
{"material": "amorphous Ba₀.₇B₀.₃O₁.₁₅ on 4H-SiC", "family": "amorphous insulators on GaN and silicon carbide", "design": {"channel": "4H-SiC", "host": "Ba", "guest": "B", "share": 0.3, "nitrogen": 0}, "what": "one periodic stack of amorphous Ba₀.₇B₀.₃O₁.₁₅ and 4H-SiC(0001), with two interfaces", "formula": "Ba28B12C120H24O58Si120", "method": "Quenched from the melt with the learned potential PET-MAD, and partly relaxed in r²SCAN with the channel's inner planes held. The barriers use this stack's line-up, HSE06 edges for the channel, and dielectric-dependent PBE0 edges for the vibrating glass. The channel is two mirrored halves, whose backs are capped with hydrogen and face each other across a gap.", "check_against_measurements": {"summary": "Barriers for holes were compared with 18 photoemission values from three groups, mostly of simple oxides on GaN. A change of insulator within one group's values was 0.63 eV off, against 1.03 eV for predicting no change, but among the metal oxides alone it was hardly better than predicting no change. Barriers for electrons failed the same check (1.6 eV off, no better than no change), and oxynitrides, the interface's own dipole and the other properties are unchecked.", "properties": {"barrier for holes": {"bar": "missed, with an error in a change of 0.63 eV, where 0.5 was allowed and predicting no change gives 1.03", "least_change_taken_as_resolved": "0.65 eV"}}, "failed": {"barrier for electrons": "an error in a change of 1.63 eV, against a bar of 0.50 and 1.60 for predicting no change"}}, "known_limit": "Against 12 measured cases on GaN and SiC, ten of this method's conduction edges were within about 0.8 eV, as often high as low. MgO's was about 3 eV too low, and that of an oxide of Al and Ti 1.5 eV too high. So a change in the barrier for electrons between insulators was no better than predicting none.", "caveats": ["By our own rule, a cell is partly crystallised if its cations' strongest Bragg peak is over half a perfect crystal's. Glassy ones have 0.15 to 0.4 of it, and some lie between.", "The hybrid's gaps of these glasses can miss those of real films by about 2 eV either way. Silica's is 9.9 eV against a measured 8.9 (Afanas'ev and Stesmans, 2000), and MgO's barriers on GaN are 2.3 eV for holes and 0.1 for electrons, against a measured 1.2 and 2.8 (Supardan and colleagues, 2019)."], "quench_ps": 13.8, "partly_crystallised": false, "strongest_bragg_peak_of_the_cations": 0.2, "barriers_ev": {"electrons": 0.832, "holes": 1.103}, "r2scan_gap_at_one_k_point_ev": 1.648, "largest_force_left_ev_angstrom": 0.552, "structure_from_learned_potential": {"lattice_angstrom": [[9.228, 5.328, 0.0], [-9.228, 5.328, 0.0], [0.0, 0.0, 48.296]], "sites_fractional": [["Si", 0.9996, 0.5003, 0.5702], ["Si", 0.1652, 0.8331, 0.5695], ["Si", 0.0005, 0.0008, 0.57], ["Si", 0.1705, 0.3399, 0.5666], ["Si", 0.3344, 0.6631, 0.5658], ["Si", 0.3376, 0.1653, 0.5685], ["Si", 0.4938, 0.4981, 0.5657], ["Si", 0.6676, 0.8342, 0.56], ["Si", 0.4987, 0.0072, 0.5676], ["Si", 0.6685, 0.3369, 0.5696], ["Si", 0.8308, 0.6656, 0.5699], ["Si", 0.8324, 0.1695, 0.5686], ["C", 0.1676, 0.6668, 0.5556], ["C", 0.3312, 0.999, 0.5543], ["C", 0.1689, 0.1678, 0.5565], ["C", 0.333, 0.5007, 0.5517], ["C", 0.4999, 0.8375, 0.5553], ["C", 0.5004, 0.3339, 0.555], ["C", 0.6645, 0.665, 0.5544], ["C", 0.8354, 0.0024, 0.5548], ["C", 0.6665, 0.1692, 0.5548], ["C", 0.8344, 0.502, 0.5557], ["C", 0.998, 0.8336, 0.5559], ["C", 0.0001, 0.3342, 0.5552], ["Si", 0.1657, 0.6661, 0.516], ["Si", 0.3326, 0.0, 0.5155], ["Si", 0.1674, 0.1664, 0.5161], ["Si", 0.3325, 0.4994, 0.514], ["Si", 0.4993, 0.8345, 0.5147], ["Si", 0.4999, 0.3328, 0.5156], ["Si", 0.6668, 0.6657, 0.5146], ["Si", 0.8347, 0.0011, 0.5149], ["Si", 0.6668, 0.168, 0.5157], ["Si", 0.834, 0.5004, 0.5163], ["Si", 0.9999, 0.8332, 0.5164], ["Si", 0.9997, 0.3341, 0.5159], ["C", 0.1667, 0.5, 0.5024], ["C", 0.3333, 0.8333, 0.5024], ["C", 0.1667, 1.0, 0.5024], ["C", 0.3333, 0.3333, 0.5024], ["C", 0.5, 0.6667, 0.5024], ["C", 0.5, 0.1667, 0.5024], ["C", 0.6667, 0.5, 0.5024], ["C", 0.8333, 0.8333, 0.5024], ["C", 0.6667, 1.0, 0.5024], ["C", 0.8333, 0.3333, 0.5024], ["C", 0.0, 0.6667, 0.5024], ["C", 0.0, 0.1667, 0.5024], ["Si", 0.1667, 0.5, 0.4632], ["Si", 0.3333, 0.8333, 0.4632], ["Si", 0.1667, 1.0, 0.4632], ["Si", 0.3333, 0.3333, 0.4632], ["Si", 0.5, 0.6667, 0.4632], ["Si", 0.5, 0.1667, 0.4632], ["Si", 0.6667, 0.5, 0.4632], ["Si", 0.8333, 0.8333, 0.4632], ["Si", 0.6667, 1.0, 0.4632], ["Si", 0.8333, 0.3333, 0.4632], ["Si", 0.0, 0.6667, 0.4632], ["Si", 0.0, 0.1667, 0.4632], ["C", 0.1667, 0.6667, 0.4501], ["C", 0.3333, 0.0, 0.4501], ["C", 0.1667, 0.1667, 0.4501], ["C", 0.3333, 0.5, 0.4501], ["C", 0.5, 0.8333, 0.4501], ["C", 0.5, 0.3333, 0.4501], ["C", 0.6667, 0.6667, 0.4501], ["C", 0.8333, 0.0, 0.4501], ["C", 0.6667, 0.1667, 0.4501], ["C", 0.8333, 0.5, 0.4501], ["C", 0.0, 0.8333, 0.4501], ["C", 0.0, 0.3333, 0.4501], ["Si", 0.1667, 0.6667, 0.411], ["Si", 0.3333, 0.0, 0.411], ["Si", 0.1667, 0.1667, 0.411], ["Si", 0.3333, 0.5, 0.411], ["Si", 0.5, 0.8333, 0.411], ["Si", 0.5, 0.3333, 0.411], ["Si", 0.6667, 0.6667, 0.411], ["Si", 0.8333, 0.0, 0.411], ["Si", 0.6667, 0.1667, 0.411], ["Si", 0.8333, 0.5, 0.411], ["Si", 0.0, 0.8333, 0.411], ["Si", 0.0, 0.3333, 0.411], ["C", 1.0, 0.5, 0.3981], ["C", 0.1667, 0.8333, 0.3981], ["C", 0.0, 0.0, 0.3981], ["C", 0.1667, 0.3333, 0.3981], ["C", 0.3333, 0.6667, 0.3981], ["C", 0.3333, 0.1667, 0.3981], ["C", 0.5, 0.5, 0.3981], ["C", 0.6667, 0.8333, 0.3981], ["C", 0.5, 1.0, 0.3981], ["C", 0.6667, 0.3333, 0.3981], ["C", 0.8333, 0.6667, 0.3981], ["C", 0.8333, 0.1667, 0.3981], ["Si", 1.0, 0.5, 0.3589], ["Si", 0.1667, 0.8333, 0.3589], ["Si", 0.0, 0.0, 0.3589], ["Si", 0.1667, 0.3333, 0.3589], ["Si", 0.3333, 0.6667, 0.3589], ["Si", 0.3333, 0.1667, 0.3589], ["Si", 0.5, 0.5, 0.3589], ["Si", 0.6667, 0.8333, 0.3589], ["Si", 0.5, 1.0, 0.3589], ["Si", 0.6667, 0.3333, 0.3589], ["Si", 0.8333, 0.6667, 0.3589], ["Si", 0.8333, 0.1667, 0.3589], ["C", 0.1667, 0.6667, 0.3458], ["C", 0.3333, 0.0, 0.3458], ["C", 0.1667, 0.1667, 0.3458], ["C", 0.3333, 0.5, 0.3458], ["C", 0.5, 0.8333, 0.3458], ["C", 0.5, 0.3333, 0.3458], ["C", 0.6667, 0.6667, 0.3458], ["C", 0.8333, 0.0, 0.3458], ["C", 0.6667, 0.1667, 0.3458], ["C", 0.8333, 0.5, 0.3458], ["C", 0.0, 0.8333, 0.3458], ["C", 0.0, 0.3333, 0.3458], ["H", 0.1667, 0.6667, 0.3237], ["H", 0.3333, 0.0, 0.3237], ["H", 0.1667, 0.1667, 0.3237], ["H", 0.3333, 0.5, 0.3237], ["H", 0.5, 0.8333, 0.3237], ["H", 0.5, 0.3333, 0.3237], ["H", 0.6667, 0.6667, 0.3237], ["H", 0.8333, 0.0, 0.3237], ["H", 0.6667, 0.1667, 0.3237], ["H", 0.8333, 0.5, 0.3237], ["H", 0.0, 0.8333, 0.3237], ["H", 0.0, 0.3333, 0.3237], ["Si", 0.0001, 0.502, 0.0068], ["Si", 0.1627, 0.8306, 0.9982], ["Si", 0.0037, 0.0027, 0.0019], ["Si", 0.167, 0.338, 0.0006], ["Si", 0.3415, 0.6744, 0.9998], ["Si", 0.3273, 0.1642, 0.9987], ["Si", 0.499, 0.5032, 0.995], ["Si", 0.6619, 0.8346, 0.002], ["Si", 0.5007, 0.9986, 0.0005], ["Si", 0.6713, 0.3336, 0.9962], ["Si", 0.8325, 0.6726, 0.9987], ["Si", 0.8385, 0.1682, 0.001], ["C", 0.1698, 0.6682, 0.0128], ["C", 0.3318, 0.9993, 0.0118], ["C", 0.1678, 0.1719, 0.0137], ["C", 0.3338, 0.5029, 0.0118], ["C", 0.4992, 0.8358, 0.0155], ["C", 0.5005, 0.333, 0.0095], ["C", 0.6643, 0.667, 0.0124], ["C", 0.8348, 0.0006, 0.0133], ["C", 0.6694, 0.1675, 0.012], ["C", 0.8324, 0.5027, 0.0124], ["C", 0.0009, 0.8346, 0.0133], ["C", 0.0005, 0.335, 0.0145], ["Si", 0.1681, 0.6677, 0.0526], ["Si", 0.3329, 0.0001, 0.0514], ["Si", 0.1678, 0.168, 0.0524], ["Si", 0.3344, 0.5007, 0.0514], ["Si", 0.4996, 0.8334, 0.0531], ["Si", 0.5002, 0.3334, 0.0503], ["Si", 0.6657, 0.666, 0.0514], ["Si", 0.8332, 0.9996, 0.0525], ["Si", 0.6666, 0.1668, 0.0516], ["Si", 0.832, 0.5003, 0.0522], ["Si", 0.0001, 0.8335, 0.052], ["Si", 0.0002, 0.3333, 0.0534], ["C", 0.1667, 0.5, 0.0651], ["C", 0.3333, 0.8333, 0.0651], ["C", 0.1667, 1.0, 0.0651], ["C", 0.3333, 0.3333, 0.0651], ["C", 0.5, 0.6667, 0.0651], ["C", 0.5, 0.1667, 0.0651], ["C", 0.6667, 0.5, 0.0651], ["C", 0.8333, 0.8333, 0.0651], ["C", 0.6667, 1.0, 0.0651], ["C", 0.8333, 0.3333, 0.0651], ["C", 0.0, 0.6667, 0.0651], ["C", 0.0, 0.1667, 0.0651], ["Si", 0.1667, 0.5, 0.1043], ["Si", 0.3333, 0.8333, 0.1043], ["Si", 0.1667, 1.0, 0.1043], ["Si", 0.3333, 0.3333, 0.1043], ["Si", 0.5, 0.6667, 0.1043], ["Si", 0.5, 0.1667, 0.1043], ["Si", 0.6667, 0.5, 0.1043], ["Si", 0.8333, 0.8333, 0.1043], ["Si", 0.6667, 1.0, 0.1043], ["Si", 0.8333, 0.3333, 0.1043], ["Si", 0.0, 0.6667, 0.1043], ["Si", 0.0, 0.1667, 0.1043], ["C", 0.1667, 0.6667, 0.1173], ["C", 0.3333, 0.0, 0.1173], ["C", 0.1667, 0.1667, 0.1173], ["C", 0.3333, 0.5, 0.1173], ["C", 0.5, 0.8333, 0.1173], ["C", 0.5, 0.3333, 0.1173], ["C", 0.6667, 0.6667, 0.1173], ["C", 0.8333, 0.0, 0.1173], ["C", 0.6667, 0.1667, 0.1173], ["C", 0.8333, 0.5, 0.1173], ["C", 0.0, 0.8333, 0.1173], ["C", 0.0, 0.3333, 0.1173], ["Si", 0.1667, 0.6667, 0.1564], ["Si", 0.3333, 0.0, 0.1564], ["Si", 0.1667, 0.1667, 0.1564], ["Si", 0.3333, 0.5, 0.1564], ["Si", 0.5, 0.8333, 0.1564], ["Si", 0.5, 0.3333, 0.1564], ["Si", 0.6667, 0.6667, 0.1564], ["Si", 0.8333, 0.0, 0.1564], ["Si", 0.6667, 0.1667, 0.1564], ["Si", 0.8333, 0.5, 0.1564], ["Si", 0.0, 0.8333, 0.1564], ["Si", 0.0, 0.3333, 0.1564], ["C", 1.0, 0.5, 0.1693], ["C", 0.1667, 0.8333, 0.1693], ["C", 0.0, 0.0, 0.1693], ["C", 0.1667, 0.3333, 0.1693], ["C", 0.3333, 0.6667, 0.1693], ["C", 0.3333, 0.1667, 0.1693], ["C", 0.5, 0.5, 0.1693], ["C", 0.6667, 0.8333, 0.1693], ["C", 0.5, 1.0, 0.1693], ["C", 0.6667, 0.3333, 0.1693], ["C", 0.8333, 0.6667, 0.1693], ["C", 0.8333, 0.1667, 0.1693], ["Si", 1.0, 0.5, 0.2085], ["Si", 0.1667, 0.8333, 0.2085], ["Si", 0.0, 0.0, 0.2085], ["Si", 0.1667, 0.3333, 0.2085], ["Si", 0.3333, 0.6667, 0.2085], ["Si", 0.3333, 0.1667, 0.2085], ["Si", 0.5, 0.5, 0.2085], ["Si", 0.6667, 0.8333, 0.2085], ["Si", 0.5, 1.0, 0.2085], ["Si", 0.6667, 0.3333, 0.2085], ["Si", 0.8333, 0.6667, 0.2085], ["Si", 0.8333, 0.1667, 0.2085], ["C", 0.1667, 0.6667, 0.2216], ["C", 0.3333, 0.0, 0.2216], ["C", 0.1667, 0.1667, 0.2216], ["C", 0.3333, 0.5, 0.2216], ["C", 0.5, 0.8333, 0.2216], ["C", 0.5, 0.3333, 0.2216], ["C", 0.6667, 0.6667, 0.2216], ["C", 0.8333, 0.0, 0.2216], ["C", 0.6667, 0.1667, 0.2216], ["C", 0.8333, 0.5, 0.2216], ["C", 0.0, 0.8333, 0.2216], ["C", 0.0, 0.3333, 0.2216], ["H", 0.1667, 0.6667, 0.2437], ["H", 0.3333, 0.0, 0.2437], ["H", 0.1667, 0.1667, 0.2437], ["H", 0.3333, 0.5, 0.2437], ["H", 0.5, 0.8333, 0.2437], ["H", 0.5, 0.3333, 0.2437], ["H", 0.6667, 0.6667, 0.2437], ["H", 0.8333, 0.0, 0.2437], ["H", 0.6667, 0.1667, 0.2437], ["H", 0.8333, 0.5, 0.2437], ["H", 0.0, 0.8333, 0.2437], ["H", 0.0, 0.3333, 0.2437], ["Ba", 0.4922, 0.8311, 0.7636], ["O", 0.1487, 0.8091, 0.9654], ["B", 0.0064, 0.2763, 0.9526], ["O", 0.5236, 0.8507, 0.9271], ["O", 0.0021, 0.4984, 0.6037], ["O", 0.9459, 0.8663, 0.8454], ["B", 0.12, 0.7445, 0.6885], ["O", 0.8424, 0.8268, 0.7447], ["O", 0.8438, 0.6257, 0.8252], ["O", 0.9722, 0.2732, 0.7697], ["O", 0.2719, 0.7195, 0.8108], ["O", 0.4728, 0.1291, 0.6439], ["O", 0.5152, 0.4562, 0.6971], ["O", 0.9975, 0.3074, 0.9263], ["O", 0.7195, 0.7612, 0.822], ["Ba", 0.824, 0.3149, 0.6405], ["Ba", 0.455, 0.651, 0.6898], ["O", 0.5077, 0.3548, 0.8067], ["O", 0.3339, 0.9763, 0.8617], ["O", 0.3582, 0.1553, 0.6029], ["Ba", 0.8345, 0.0597, 0.7103], ["O", 0.4874, 0.5134, 0.9626], ["O", 0.2042, 0.3775, 0.6001], ["O", 0.0192, 0.0156, 0.968], ["O", 0.9971, 0.6304, 0.6758], ["Ba", 0.3053, 0.927, 0.9221], ["O", 0.1199, 0.8693, 0.6959], ["B", 0.4245, 0.1155, 0.8722], ["O", 0.4088, 0.577, 0.8633], ["O", 0.8964, 0.1227, 0.6598], ["B", 0.8339, 0.7452, 0.8299], ["O", 0.3414, 0.5063, 0.64], ["Ba", 0.5831, 0.4851, 0.8579], ["O", 0.1292, 0.1686, 0.7712], ["O", 0.8355, 0.6784, 0.9658], ["O", 0.4452, 0.5764, 0.7637], ["Ba", 0.0972, 0.9203, 0.7497], ["Ba", 0.7835, 0.6403, 0.705], ["Ba", 0.6884, 0.6051, 0.7782], ["O", 0.118, 0.2342, 0.8349], ["O", 0.4887, 0.0169, 0.6021], ["Ba", 0.1011, 0.7259, 0.853], ["O", 0.9928, 0.0074, 0.6035], ["O", 0.2399, 0.7287, 0.6918], ["O", 0.8064, 0.662, 0.6028], ["O", 0.16, 0.8608, 0.7996], ["O", 0.6409, 0.8505, 0.9689], ["O", 0.6347, 0.0218, 0.8058], ["B", 0.2082, 0.7684, 0.7914], ["O", 0.5603, 0.2075, 0.7409], ["O", 0.828, 0.1612, 0.6016], ["Ba", 0.1219, 0.2029, 0.8844], ["O", 0.1388, 0.3353, 0.9665], ["Ba", 0.9588, 0.5732, 0.9366], ["Ba", 0.2051, 0.6732, 0.6356], ["O", 0.7133, 0.74, 0.6623], ["Ba", 0.8042, 0.8426, 0.931], ["B", 0.4459, 0.107, 0.6167], ["O", 0.1295, 0.0397, 0.9251], ["B", 0.6943, 0.3069, 0.7293], ["Ba", 0.1414, 0.2096, 0.6412], ["B", 0.1464, 0.0643, 0.9521], ["Ba", 0.0459, 0.4936, 0.7325], ["B", 0.0715, 0.2433, 0.7573], ["O", 0.5683, 0.9031, 0.7118], ["Ba", 0.5221, 0.8687, 0.8489], ["O", 0.3718, 0.7136, 0.9666], ["O", 0.1651, 0.8333, 0.6028], ["B", 0.3432, 0.5075, 0.6108], ["O", 0.8771, 0.1846, 0.9673], ["O", 0.5057, 0.979, 0.9666], ["Ba", 0.333, 0.5736, 0.9171], ["O", 0.3562, 0.6458, 0.5993], ["O", 0.3793, 0.2161, 0.8708], ["O", 0.4684, 0.4998, 0.5993], ["Ba", 0.9697, 0.8186, 0.6393], ["O", 0.1152, 0.2886, 0.7302], ["Ba", 0.3871, 0.3418, 0.7412], ["Ba", 0.4539, 0.0405, 0.6958], ["Ba", 0.6855, 0.2661, 0.7919], ["Ba", 0.2746, 0.1235, 0.8197], ["Ba", 0.5835, 0.4659, 0.6414], ["Ba", 0.2869, 0.4761, 0.8129], ["O", 0.6617, 0.3331, 0.6028], ["O", 0.8583, 0.9662, 0.8802], ["O", 0.5518, 0.1433, 0.8846], ["Ba", 0.8959, 0.057, 0.8085], ["O", 0.7487, 0.2762, 0.7061], ["O", 0.2829, 0.1342, 0.9652], ["B", 0.5101, 0.8441, 0.956], ["O", 0.8289, 0.7258, 0.8855], ["O", 0.1986, 0.7291, 0.7637], ["B", 0.8729, 0.853, 0.8717], ["O", 0.7768, 0.4382, 0.7438], ["Ba", 0.6931, 0.1549, 0.9263], ["O", 0.7004, 0.3343, 0.9636], ["O", 0.1617, 0.6761, 0.9035], ["Ba", 0.704, 0.9251, 0.6294]]}, "structure_after_r2scan": {"lattice_angstrom": [[9.228, 5.328, 0.0], [-9.228, 5.328, 0.0], [0.0, 0.0, 48.296]], "sites_fractional": [["Si", 0.0029, 0.5015, 0.5703], ["Si", 0.1652, 0.8318, 0.5689], ["Si", 0.0038, 0.9991, 0.5696], ["Si", 0.1701, 0.3371, 0.5669], ["Si", 0.3343, 0.6605, 0.5657], ["Si", 0.3378, 0.1634, 0.5677], ["Si", 0.4937, 0.4958, 0.5656], ["Si", 0.6671, 0.8326, 0.5589], ["Si", 0.4975, 0.0043, 0.5673], ["Si", 0.671, 0.3355, 0.5704], ["Si", 0.8323, 0.6675, 0.5701], ["Si", 0.8313, 0.1655, 0.5687], ["C", 0.1691, 0.6664, 0.5552], ["C", 0.3313, 0.9974, 0.5537], ["C", 0.1698, 0.1672, 0.556], ["C", 0.3326, 0.4981, 0.5517], ["C", 0.4996, 0.8355, 0.555], ["C", 0.5025, 0.3329, 0.5552], ["C", 0.6644, 0.6637, 0.5543], ["C", 0.836, 0.9999, 0.5548], ["C", 0.6663, 0.1672, 0.555], ["C", 0.8355, 0.5022, 0.5562], ["C", 0.9988, 0.8321, 0.5553], ["C", 0.9996, 0.3322, 0.5555], ["Si", 0.166, 0.6659, 0.516], ["Si", 0.3327, 0.9999, 0.5153], ["Si", 0.1675, 0.1663, 0.5161], ["Si", 0.3321, 0.4988, 0.5141], ["Si", 0.4991, 0.8342, 0.5145], ["Si", 0.5004, 0.3326, 0.5158], ["Si", 0.6668, 0.6653, 0.5145], ["Si", 0.8348, 0.0007, 0.5148], ["Si", 0.6667, 0.1679, 0.516], ["Si", 0.8344, 0.5005, 0.5167], ["Si", 0.0001, 0.8327, 0.5162], ["Si", 0.9996, 0.3338, 0.5162], ["C", 0.1667, 0.5, 0.5024], ["C", 0.3333, 0.8333, 0.5024], ["C", 0.1667, 1.0, 0.5024], ["C", 0.3333, 0.3333, 0.5024], ["C", 0.5, 0.6667, 0.5024], ["C", 0.5, 0.1667, 0.5024], ["C", 0.6667, 0.5, 0.5024], ["C", 0.8333, 0.8333, 0.5024], ["C", 0.6667, 1.0, 0.5024], ["C", 0.8333, 0.3333, 0.5024], ["C", 0.0, 0.6667, 0.5024], ["C", 0.0, 0.1667, 0.5024], ["Si", 0.1667, 0.5, 0.4632], ["Si", 0.3333, 0.8333, 0.4632], ["Si", 0.1667, 1.0, 0.4632], ["Si", 0.3333, 0.3333, 0.4632], ["Si", 0.5, 0.6667, 0.4632], ["Si", 0.5, 0.1667, 0.4632], ["Si", 0.6667, 0.5, 0.4632], ["Si", 0.8333, 0.8333, 0.4632], ["Si", 0.6667, 1.0, 0.4632], ["Si", 0.8333, 0.3333, 0.4632], ["Si", 0.0, 0.6667, 0.4632], ["Si", 0.0, 0.1667, 0.4632], ["C", 0.1667, 0.6667, 0.4501], ["C", 0.3333, 0.0, 0.4501], ["C", 0.1667, 0.1667, 0.4501], ["C", 0.3333, 0.5, 0.4501], ["C", 0.5, 0.8333, 0.4501], ["C", 0.5, 0.3333, 0.4501], ["C", 0.6667, 0.6667, 0.4501], ["C", 0.8333, 0.0, 0.4501], ["C", 0.6667, 0.1667, 0.4501], ["C", 0.8333, 0.5, 0.4501], ["C", 0.0, 0.8333, 0.4501], ["C", 0.0, 0.3333, 0.4501], ["Si", 0.1667, 0.6667, 0.411], ["Si", 0.3333, 0.0, 0.411], ["Si", 0.1667, 0.1667, 0.411], ["Si", 0.3333, 0.5, 0.411], ["Si", 0.5, 0.8333, 0.411], ["Si", 0.5, 0.3333, 0.411], ["Si", 0.6667, 0.6667, 0.411], ["Si", 0.8333, 0.0, 0.411], ["Si", 0.6667, 0.1667, 0.411], ["Si", 0.8333, 0.5, 0.411], ["Si", 0.0, 0.8333, 0.411], ["Si", 0.0, 0.3333, 0.411], ["C", 1.0, 0.5, 0.3981], ["C", 0.1667, 0.8333, 0.3981], ["C", 0.0, 0.0, 0.3981], ["C", 0.1667, 0.3333, 0.3981], ["C", 0.3333, 0.6667, 0.3981], ["C", 0.3333, 0.1667, 0.3981], ["C", 0.5, 0.5, 0.3981], ["C", 0.6667, 0.8333, 0.3981], ["C", 0.5, 1.0, 0.3981], ["C", 0.6667, 0.3333, 0.3981], ["C", 0.8333, 0.6667, 0.3981], ["C", 0.8333, 0.1667, 0.3981], ["Si", 1.0, 0.5, 0.3589], ["Si", 0.1667, 0.8333, 0.3589], ["Si", 0.0, 0.0, 0.3589], ["Si", 0.1667, 0.3333, 0.3589], ["Si", 0.3333, 0.6667, 0.3589], ["Si", 0.3333, 0.1667, 0.3589], ["Si", 0.5, 0.5, 0.3589], ["Si", 0.6667, 0.8333, 0.3589], ["Si", 0.5, 1.0, 0.3589], ["Si", 0.6667, 0.3333, 0.3589], ["Si", 0.8333, 0.6667, 0.3589], ["Si", 0.8333, 0.1667, 0.3589], ["C", 0.1667, 0.6667, 0.3458], ["C", 0.3333, 0.0, 0.3458], ["C", 0.1667, 0.1667, 0.3458], ["C", 0.3333, 0.5, 0.3458], ["C", 0.5, 0.8333, 0.3458], ["C", 0.5, 0.3333, 0.3458], ["C", 0.6667, 0.6667, 0.3458], ["C", 0.8333, 0.0, 0.3458], ["C", 0.6667, 0.1667, 0.3458], ["C", 0.8333, 0.5, 0.3458], ["C", 0.0, 0.8333, 0.3458], ["C", 0.0, 0.3333, 0.3458], ["H", 0.1667, 0.6667, 0.3237], ["H", 0.3333, 0.0, 0.3237], ["H", 0.1667, 0.1667, 0.3237], ["H", 0.3333, 0.5, 0.3237], ["H", 0.5, 0.8333, 0.3237], ["H", 0.5, 0.3333, 0.3237], ["H", 0.6667, 0.6667, 0.3237], ["H", 0.8333, 0.0, 0.3237], ["H", 0.6667, 0.1667, 0.3237], ["H", 0.8333, 0.5, 0.3237], ["H", 0.0, 0.8333, 0.3237], ["H", 0.0, 0.3333, 0.3237], ["Si", 0.9991, 0.5021, 0.008], ["Si", 0.1608, 0.8295, 0.9979], ["Si", 0.0037, 0.0027, 0.0017], ["Si", 0.1652, 0.3371, 0.0003], ["Si", 0.341, 0.6737, 0.9999], ["Si", 0.3277, 0.1639, 0.9988], ["Si", 0.4971, 0.5004, 0.9954], ["Si", 0.6615, 0.8335, 0.0016], ["Si", 0.4994, 0.9976, 0.0001], ["Si", 0.6701, 0.3328, 0.996], ["Si", 0.831, 0.6743, 0.9984], ["Si", 0.8356, 0.1664, 0.001], ["C", 0.1691, 0.6677, 0.0126], ["C", 0.3311, 0.9984, 0.0116], ["C", 0.1676, 0.1721, 0.0135], ["C", 0.3323, 0.5019, 0.0118], ["C", 0.4992, 0.8357, 0.0152], ["C", 0.5002, 0.3323, 0.0097], ["C", 0.6626, 0.666, 0.0123], ["C", 0.8342, 0.9998, 0.0131], ["C", 0.6677, 0.1668, 0.0118], ["C", 0.8317, 0.5033, 0.0118], ["C", 0.0, 0.8346, 0.0133], ["C", 0.9986, 0.3342, 0.0142], ["Si", 0.1681, 0.6676, 0.0527], ["Si", 0.3327, 0.9998, 0.0513], ["Si", 0.1679, 0.1682, 0.0522], ["Si", 0.3341, 0.5003, 0.0513], ["Si", 0.4998, 0.8333, 0.0529], ["Si", 0.5, 0.3329, 0.0503], ["Si", 0.6655, 0.6661, 0.0513], ["Si", 0.8329, 0.9992, 0.0522], ["Si", 0.666, 0.1663, 0.0515], ["Si", 0.8319, 0.5005, 0.0522], ["Si", 0.9999, 0.8337, 0.0519], ["Si", 0.9999, 0.3329, 0.0534], ["C", 0.1667, 0.5, 0.0651], ["C", 0.3333, 0.8333, 0.0651], ["C", 0.1667, 1.0, 0.0651], ["C", 0.3333, 0.3333, 0.0651], ["C", 0.5, 0.6667, 0.0651], ["C", 0.5, 0.1667, 0.0651], ["C", 0.6667, 0.5, 0.0651], ["C", 0.8333, 0.8333, 0.0651], ["C", 0.6667, 1.0, 0.0651], ["C", 0.8333, 0.3333, 0.0651], ["C", 0.0, 0.6667, 0.0651], ["C", 0.0, 0.1667, 0.0651], ["Si", 0.1667, 0.5, 0.1043], ["Si", 0.3333, 0.8333, 0.1043], ["Si", 0.1667, 1.0, 0.1043], ["Si", 0.3333, 0.3333, 0.1043], ["Si", 0.5, 0.6667, 0.1043], ["Si", 0.5, 0.1667, 0.1043], ["Si", 0.6667, 0.5, 0.1043], ["Si", 0.8333, 0.8333, 0.1043], ["Si", 0.6667, 1.0, 0.1043], ["Si", 0.8333, 0.3333, 0.1043], ["Si", 0.0, 0.6667, 0.1043], ["Si", 0.0, 0.1667, 0.1043], ["C", 0.1667, 0.6667, 0.1173], ["C", 0.3333, 0.0, 0.1173], ["C", 0.1667, 0.1667, 0.1173], ["C", 0.3333, 0.5, 0.1173], ["C", 0.5, 0.8333, 0.1173], ["C", 0.5, 0.3333, 0.1173], ["C", 0.6667, 0.6667, 0.1173], ["C", 0.8333, 0.0, 0.1173], ["C", 0.6667, 0.1667, 0.1173], ["C", 0.8333, 0.5, 0.1173], ["C", 0.0, 0.8333, 0.1173], ["C", 0.0, 0.3333, 0.1173], ["Si", 0.1667, 0.6667, 0.1564], ["Si", 0.3333, 0.0, 0.1564], ["Si", 0.1667, 0.1667, 0.1564], ["Si", 0.3333, 0.5, 0.1564], ["Si", 0.5, 0.8333, 0.1564], ["Si", 0.5, 0.3333, 0.1564], ["Si", 0.6667, 0.6667, 0.1564], ["Si", 0.8333, 0.0, 0.1564], ["Si", 0.6667, 0.1667, 0.1564], ["Si", 0.8333, 0.5, 0.1564], ["Si", 0.0, 0.8333, 0.1564], ["Si", 0.0, 0.3333, 0.1564], ["C", 1.0, 0.5, 0.1693], ["C", 0.1667, 0.8333, 0.1693], ["C", 0.0, 0.0, 0.1693], ["C", 0.1667, 0.3333, 0.1693], ["C", 0.3333, 0.6667, 0.1693], ["C", 0.3333, 0.1667, 0.1693], ["C", 0.5, 0.5, 0.1693], ["C", 0.6667, 0.8333, 0.1693], ["C", 0.5, 1.0, 0.1693], ["C", 0.6667, 0.3333, 0.1693], ["C", 0.8333, 0.6667, 0.1693], ["C", 0.8333, 0.1667, 0.1693], ["Si", 1.0, 0.5, 0.2085], ["Si", 0.1667, 0.8333, 0.2085], ["Si", 0.0, 0.0, 0.2085], ["Si", 0.1667, 0.3333, 0.2085], ["Si", 0.3333, 0.6667, 0.2085], ["Si", 0.3333, 0.1667, 0.2085], ["Si", 0.5, 0.5, 0.2085], ["Si", 0.6667, 0.8333, 0.2085], ["Si", 0.5, 1.0, 0.2085], ["Si", 0.6667, 0.3333, 0.2085], ["Si", 0.8333, 0.6667, 0.2085], ["Si", 0.8333, 0.1667, 0.2085], ["C", 0.1667, 0.6667, 0.2216], ["C", 0.3333, 0.0, 0.2216], ["C", 0.1667, 0.1667, 0.2216], ["C", 0.3333, 0.5, 0.2216], ["C", 0.5, 0.8333, 0.2216], ["C", 0.5, 0.3333, 0.2216], ["C", 0.6667, 0.6667, 0.2216], ["C", 0.8333, 0.0, 0.2216], ["C", 0.6667, 0.1667, 0.2216], ["C", 0.8333, 0.5, 0.2216], ["C", 0.0, 0.8333, 0.2216], ["C", 0.0, 0.3333, 0.2216], ["H", 0.1667, 0.6667, 0.2437], ["H", 0.3333, 0.0, 0.2437], ["H", 0.1667, 0.1667, 0.2437], ["H", 0.3333, 0.5, 0.2437], ["H", 0.5, 0.8333, 0.2437], ["H", 0.5, 0.3333, 0.2437], ["H", 0.6667, 0.6667, 0.2437], ["H", 0.8333, 0.0, 0.2437], ["H", 0.6667, 0.1667, 0.2437], ["H", 0.8333, 0.5, 0.2437], ["H", 0.0, 0.8333, 0.2437], ["H", 0.0, 0.3333, 0.2437], ["Ba", 0.4727, 0.779, 0.7621], ["O", 0.1432, 0.8046, 0.9653], ["B", 0.9999, 0.266, 0.9521], ["O", 0.5219, 0.8466, 0.9267], ["O", 0.016, 0.5065, 0.6036], ["O", 0.9402, 0.8041, 0.8455], ["B", 0.0935, 0.6663, 0.6871], ["O", 0.8267, 0.7454, 0.7416], ["O", 0.8231, 0.5539, 0.8303], ["O", 0.983, 0.2164, 0.7733], ["O", 0.2616, 0.6537, 0.8122], ["O", 0.3863, 0.0459, 0.6438], ["O", 0.493, 0.3902, 0.6935], ["O", 0.9896, 0.2834, 0.9251], ["O", 0.7015, 0.6919, 0.8267], ["Ba", 0.858, 0.3193, 0.6388], ["Ba", 0.4357, 0.5996, 0.6922], ["O", 0.4752, 0.2984, 0.8069], ["O", 0.3579, 0.934, 0.8611], ["O", 0.3532, 0.1475, 0.602], ["Ba", 0.8268, 0.9595, 0.7075], ["O", 0.4805, 0.5023, 0.9629], ["O", 0.2045, 0.3713, 0.6004], ["O", 0.0231, 0.019, 0.9677], ["O", 0.9771, 0.5805, 0.6691], ["Ba", 0.2953, 0.9063, 0.9214], ["O", 0.1159, 0.8006, 0.695], ["B", 0.4282, 0.0779, 0.8697], ["O", 0.3823, 0.508, 0.8678], ["O", 0.9253, 0.0692, 0.659], ["B", 0.8177, 0.6766, 0.8336], ["O", 0.3438, 0.5033, 0.64], ["Ba", 0.5526, 0.4142, 0.8579], ["O", 0.1156, 0.0868, 0.7709], ["O", 0.8301, 0.6838, 0.9655], ["O", 0.4334, 0.5211, 0.7588], ["Ba", 0.0832, 0.8407, 0.7494], ["Ba", 0.7617, 0.5528, 0.7048], ["Ba", 0.6698, 0.5493, 0.7799], ["O", 0.1036, 0.1823, 0.8336], ["O", 0.4765, 0.0025, 0.6016], ["Ba", 0.0969, 0.6711, 0.8547], ["O", 0.0012, 0.004, 0.6029], ["O", 0.1893, 0.619, 0.6936], ["O", 0.8083, 0.6751, 0.603], ["O", 0.1455, 0.7896, 0.8001], ["O", 0.6404, 0.8473, 0.9684], ["O", 0.6162, 0.9493, 0.8042], ["B", 0.1916, 0.6944, 0.7928], ["O", 0.54, 0.146, 0.7443], ["O", 0.8221, 0.1479, 0.6015], ["Ba", 0.1382, 0.2038, 0.8832], ["O", 0.1333, 0.3354, 0.9662], ["Ba", 0.9364, 0.5751, 0.9335], ["Ba", 0.2331, 0.6987, 0.6355], ["O", 0.726, 0.7158, 0.6666], ["Ba", 0.8173, 0.8608, 0.9302], ["B", 0.4024, 0.0622, 0.6163], ["O", 0.1352, 0.0396, 0.9251], ["B", 0.6746, 0.2547, 0.7345], ["Ba", 0.1786, 0.1992, 0.6406], ["B", 0.1512, 0.0649, 0.9521], ["Ba", 0.0187, 0.4101, 0.7351], ["B", 0.0583, 0.1644, 0.7583], ["O", 0.5558, 0.8603, 0.7092], ["Ba", 0.4973, 0.7853, 0.8475], ["O", 0.3712, 0.7116, 0.9666], ["O", 0.1658, 0.8349, 0.6021], ["B", 0.3424, 0.502, 0.6109], ["O", 0.871, 0.1803, 0.9671], ["O", 0.5048, 0.9768, 0.9661], ["Ba", 0.3292, 0.549, 0.9218], ["O", 0.3567, 0.6412, 0.599], ["O", 0.3478, 0.1482, 0.8699], ["O", 0.4682, 0.4947, 0.5992], ["Ba", 0.9801, 0.814, 0.6432], ["O", 0.0853, 0.1977, 0.7302], ["Ba", 0.3686, 0.2787, 0.7394], ["Ba", 0.4599, 0.0165, 0.6957], ["Ba", 0.6487, 0.1982, 0.7974], ["Ba", 0.2438, 0.0529, 0.8199], ["Ba", 0.5962, 0.4656, 0.6397], ["Ba", 0.253, 0.4005, 0.8058], ["O", 0.6723, 0.3332, 0.6037], ["O", 0.8772, 0.9361, 0.8776], ["O", 0.57, 0.1504, 0.8788], ["Ba", 0.8772, 0.9943, 0.8119], ["O", 0.7284, 0.2501, 0.7088], ["O", 0.2869, 0.1349, 0.9652], ["B", 0.5108, 0.8422, 0.9557], ["O", 0.8792, 0.718, 0.892], ["O", 0.1769, 0.6464, 0.7655], ["B", 0.8969, 0.8221, 0.8732], ["O", 0.7549, 0.3751, 0.7518], ["Ba", 0.6842, 0.1526, 0.9256], ["O", 0.6995, 0.3346, 0.9633], ["O", 0.16, 0.6502, 0.9055], ["Ba", 0.7436, 0.9047, 0.6269]]}, "definitions": "The barrier for holes is the channel's valence edge less the insulator's, and that for electrons is the insulator's conduction edge less the channel's. By our own rule, the glass's valence edge passes over one filled level for every 20 anions, which in oxides usually puts it 0.2 to 0.7 eV under the highest, and with nitrogen can put it further. Its conduction edge passes over up to as many empty levels that are spread over fewer than ten atoms.", "run_times": ["r²SCAN and HSE06 on the channel's crystal (8 atoms): 8 s on 16 vCPUs (Intel Xeon).", "melt, quench and vibrations of the glass with PET-MAD, 6 runs (101 atoms): 914 to 1,956 s each on 4 vCPUs (AMD EPYC, Intel Xeon).", "r²SCAN relaxation of the glass in the DFT code, 6 runs (101 atoms): 551 to 1,514 s each on 16 vCPUs (Intel Xeon).", "levels of the glass in the DFT code, once with HSE06 and twice with dielectric-dependent PBE0, 6 runs (101 atoms): 337 to 526 s each on 16 vCPUs (Intel Xeon).", "melt and quench of the insulator on the channel with PET-MAD, 10 runs (266 atoms): 547 to 7,737 s each on 16 vCPUs (AMD EPYC, Intel Xeon).", "r²SCAN relaxation of the stack in the DFT code, 10 runs (362 atoms): 236 to 728 s each on 16 vCPUs (Intel Xeon)."]}